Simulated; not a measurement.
{"formula": "RbBS2", "space_group": "R-3c", "property": "spin–orbit splittings at the band edges", "method": {"name": "r²SCAN with spin–orbit coupling", "program": "dft", "known_error": "In our tests on 11 semiconductors with no atom heavier than tellurium, r²SCAN's split-off energies were typically 5% under the measured ones (in Carrier and Wei, arXiv:cond-mat/0403409), while its gaps are usually too narrow, and its spin splittings have had only one test against measurement (Sakano et al., arXiv:1205.3005)."}, "notes": ["The bands, and so the gap, were made self-consistent with spin–orbit coupling, with no atom moved.", "The crystal has an inversion, which with time reversal keeps every level twofold, so no band's spins are split.", "The remaining notes are on the crystal's structure and ground state.", "The gap in r²SCAN+rVV10 is typically 20 to 30% too narrow, by our tests."], "structure": {"cell": {"a": 15.908, "c": 8.702}, "sites": [["Rb", "18e", 0.4472, 0, 0.25], ["B", "18e", 0.1132, 0, 0.25], ["S", "18e", 0.2246, 0, 0.25], ["S", "18e", 0.8828, 0, 0.25]], "relaxed_in": "r²SCAN+rVV10", "starting_structure": "a measured one from the Crystallography Open Database"}, "values": {"r²SCAN_gap_without_the_coupling_eV": 3.12, "r²SCAN_gap_with_the_coupling_eV": 3.12, "valence_top_at": "Γ", "conduction_bottom_at": "Γ", "valence_spin_splitting_meV": 0, "valence_spin_splitting_coefficient_α_eV_Å": 0, "conduction_spin_splitting_meV": 0, "conduction_spin_splitting_coefficient_α_eV_Å": 0}, "ground_state": {"method": "r²SCAN+rVV10", "program": "dft", "energy_above_hull_meV_per_atom": 0, "magnetic_order": "none"}, "notes_on_the_results": {"notes": ["Without the coupling, neither edge is a threefold level that lies clear of the other bands, so no split-off energy is given."]}, "run_times": {"this_property": ["r²SCAN single point (24 atoms, 3×3×3 k-mesh): 11 s on 4 vCPUs (AMD EPYC).", "r²SCAN single point (24 atoms, 80 k-points): 8 s on 16 vCPUs (AMD EPYC).", "r²SCAN single point with band energies (24 atoms, 3×3×3 k-mesh, bands at 37 k-points): 12 s on 16 vCPUs (AMD EPYC).", "r²SCAN single point with band energies (24 atoms, 3×3×3 k-mesh, bands at 3 k-points): 12 s on 4 vCPUs (AMD EPYC).", "r²SCAN+SOC single point with band energies (24 atoms, 3×3×3 k-mesh, with a search for the band edges over many further k-points): 18 s on 16 vCPUs (AMD EPYC).", "Together these used 12 vCPU-minutes."]}}